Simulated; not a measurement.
{"property": "capture of carriers at a defect's level", "host": "bixbyite In₂O₃", "formula": "In2O3", "space_group": "Ia-3", "defect": "Fe on a site of In", "symbol": "Fe_In", "level": "(+2/+1)", "lies_on": "site 1 of In's 2 kinds (6 O at a mean 2.18 Å in the crystal)", "series": ["Capture at the levels of Fe_In in bixbyite In₂O₃", "Capture at the (+2/+1) level of Fe_In in bixbyite In₂O₃, alone and with a neighbouring defect", "Capture at the (+2/+1) level of defects on a site of In in bixbyite In₂O₃", "Capture at the (+2/+1) level of Fe on a cation's site, in several hosts"], "method": "Every value is calculated by DFT, and not measured, in our plane-wave PAW DFT code. Each is under its method's name: the screened hybrid HSE06; DD-r²SCAN, which is r²SCAN with a share of 1/ε∞ = 0.232 of unscreened exact exchange; the middle-range hybrid HISS; or plain r²SCAN, whose gap is too narrow. The cell has 160 sites, on r²SCAN's lattice, with one mean-value k-point and smooth cutoffs centred on 510 eV (HSE06 and HISS) and 540 eV (DD-r²SCAN and r²SCAN). Each charge's start came from a search of many sites, shapes and spins in r²SCAN and HSE06. HSE06 relaxed those starts. To find two states that a downhill path joins, one charge's structure is then given the other charge and relaxed. Each method relaxed both states at those spins, and followed each along the line through the minima, with closed shells kept unpolarised. Lower electronic states were searched for at both minima's structures, and not at the other points. The points take a looser SCF tolerance than the default, which moved a test's energy by under 0.2 meV. Where the carrier leaves its orbital on the defect, the difference of the two curves is extended as a straight line. Levels have Kumagai and Oba's correction (Phys. Rev. B 89, 195205), and count from that method's own band edges. The ions beyond the cell are added, as a second vibration that a point charge displaces, to the relaxation energies, Huang–Rhys factors, light, barriers and cross-sections. Cross-sections follow Alkauskas, Yan and Van de Walle (Phys. Rev. B 90, 075202), on each method's anharmonic curves. All take HSE06's electron–phonon coupling with the bands within 26 meV of the edge, uncorrected for the cell's charge, and a point charge's Sommerfeld factor at HSE06's harmonic mean mass. That analysis is by our own code. There is no spin–orbit coupling, dispersion term, vibrational entropy or narrowing of the gap by vibrations.", "lab_check": {"result": "This kind missed most of the marks that were set before it was compared with measurements. Only its levels passed. The figures are HSE06's, mostly for Si, Ge and GaN, and no gate oxide or silicon nitride was checked.", "levels": "Passed in HSE06 and DD-r²SCAN, and missed in the other two. 55 of 57 were found, and missed by 0.13 eV on average (10% of the gap), and by up to 0.67. DD-r²SCAN's missed by 0.13, HISS's by 0.18 and r²SCAN's by 0.28. Differences within a host missed by 0.14 eV, which is 90% of their mean size, though those over 0.2 eV had the right sign in 93% of pairs. The only three in oxides (Ga₂O₃ and ZnO) were all about 0.4 eV too shallow (34 to 71% of their depth). HSE06's gaps of GaN and AlN are 8% too narrow, and the other hybrids' 5 to 16% too wide. Oxides' gaps may be further off.", "relaxation_energies": "Missed. 20 were too large by 0.17 eV on average (53% of the measured mean), as an offset and not a factor, and the other hybrids' were larger still. In GaN about 0.07 eV of that comes from how the measured ones are defined. Changes within a host were good to 28%, and those over 0.1 eV had the right sign in 96% of pairs. Ten phonon energies were 37% too low, largely as they leave out the ions beyond the cell.", "light": "Missed. All 16 energies were too low, by 0.45 eV on average (17%; DD-r²SCAN's missed by 12% and HISS's by 11%) and by up to 1.3 in ZnO, though changes over 0.2 eV within a host all had the right sign. Ten widths in GaN were within 11% on average, but their order was unreliable.", "cross_sections": "Missed badly. 30 of 44 got a value. The 16 that release under three times their relaxation energy were off by a median factor of 10, and by up to 10⁵. The other 14 were off by a median factor of about 6,000, and by up to 10¹⁰ or more, nearly all too low, as were all 7 at attractive centres.", "barriers": "Missed. The cross-sections' own had a value for only 11, which missed by 0.02 eV on average, or as much as their size. Of the 16 classical barriers on the curves, 8 were under 0.1 eV, and the rest were 0.12 to 2.3 eV. So a high barrier or a small cross-section here doesn't show that the real capture is slow."}, "known_error": "A random sample, of 69 levels of 25 defects, was repeated in HSE06 in a cell about twice as large, at one k-point. In gaps over 2 eV the levels moved by 0.3% of the gap on average, the relaxation energies by 1.5% of their mean and the barriers by 5% of theirs. In narrower gaps those were 1.3%, 7% and 27%, the last mostly in a few cases. Cross-sections typically moved under twofold, but at worst by over 10⁵ (in Ge). By the later, fuller set of those repeats, about one in nine distances between the minima, and one in seven Huang–Rhys factors, moved by 10% or more. Searching 26 crossings in all coordinates changed their barriers by about 20% of their mean, and lowered 5 by over 0.1 eV. In a small cell, VASP's HSE06 repeated 172 sums of the two relaxation energies to 0.3% of their mean in the wider gaps, and to 0.5% in the narrower. In one more it ended in another electronic state, and was 55% higher. A barrier that rests on an extended curve is rough. Searching 47 defects again, with three times the random moves, found a state that was over 0.1 eV lower at 5 of their 154 stable charges (3%), all in oxides.", "definitions": "Q is the mass-weighted distance along the straight line from the higher charge's minimum (x = 0) to the lower's (x = 1). A charge's relaxation energy is its energy at the other's structure above its own minimum. Its phonon energy is from the cell's curvature along Q about that minimum, and its Huang–Rhys factor counts the phonons in its relaxation. A barrier on the curves is the least classical energy at which the two states meet, with the carrier at its band's edge. Tunnelling or a crossing off the line can make a real activation energy far lower, and a repulsive centre's field adds to it. Marcus's is (released − λ)²/4λ, for the mean relaxation energy λ, where the two are within twofold. A capture is inverted if it releases more than the final charge's relaxation energy. Light's energies are vertical ones, between the level and that band's edge. They're given where they lie in the gap and both charges keep the carrier on the defect, and don't show that it glows. A width is at half height, for a Gaussian. It takes one vibration along the line for all those in the cell, and so is narrower than they would give wherever soft and stiff ones both take part. A cross-section is for direct capture by many phonons alone, into one final structure, and is the coefficient over √(3kT/m), with the density-of-states mass. It leaves out capture through excited or hydrogen-like states, other vibrations, Auger capture and light, so a real one can be far larger. The carrier is taken to be in its band, though many oxides trap holes by themselves. A host's atom between the sites, with an empty site beside it, has sometimes just swung aside by about 1 Å, with its bonds whole. A small v is a vacancy.", "notes_with_values_in_HSE06_unless_they_name_another_method": ["In this host HSE06 traps a hole with no defect, about 0.12 eV from its band's edge. So a defect binds one only by as much as its level is deeper than that.", "Some of these results are doubtful; see the notes after them."], "band_gap_eV": {"HSE06": 2.6, "DD-r²SCAN": 3.52, "HISS": 3.55, "r²SCAN": 1.67}, "level_above_valence_band_eV": {"HSE06": 0.4, "DD-r²SCAN": 0.64, "HISS": 0.48, "r²SCAN": 0.38}, "distance_between_the_minima_u½Å": {"HSE06": 2.38, "DD-r²SCAN": 2.26, "HISS": 2.45, "r²SCAN": 2.33}, "longest_move_of_an_atom_Å": {"HSE06": 0.26, "DD-r²SCAN": 0.24, "HISS": 0.26, "r²SCAN": 0.26}, "part_of_each_relaxation_energy_from_ions_beyond_the_cell_eV": 0.22, "states": [{"charge": 2, "net_spin_μB": 3, "structure_in_HSE06": "One Fe lies on a 6-fold site of In, with 6 O at 1.91 Å.", "relaxation_is_a_rough_one_from_an_extended_curve_in": "r²SCAN", "relaxation_energy_eV": {"HSE06": 0.8, "DD-r²SCAN": 0.78, "HISS": 0.86, "r²SCAN": 0.8}, "phonon_energy_meV": {"HSE06": 33, "DD-r²SCAN": 33, "HISS": 33, "r²SCAN": 33}, "Huang_Rhys_factor": {"HSE06": 21.0, "DD-r²SCAN": 20.0, "HISS": 22.0, "r²SCAN": 21.0}}, {"charge": 1, "net_spin_μB": 4, "structure_in_HSE06": "One Fe lies on a 6-fold site of In, with 6 O at 1.91 to 2.15 Å.", "relaxation_energy_eV": {"HSE06": 1.08, "DD-r²SCAN": 1.04, "HISS": 1.15, "r²SCAN": 0.99}, "phonon_energy_meV": {"HSE06": 34, "DD-r²SCAN": 35, "HISS": 34, "r²SCAN": 33}, "Huang_Rhys_factor": {"HSE06": 29.0, "DD-r²SCAN": 27.0, "HISS": 30.0, "r²SCAN": 27.0}}], "electron_capture": {"reaction": "Fe_In(+2) + e⁻ → Fe_In(+1)", "centre": "attractive", "energy_released_eV": {"HSE06": 2.21, "DD-r²SCAN": 2.88, "HISS": 3.07, "r²SCAN": 1.29}, "barrier_rests_on_an_extended_curve_in": "HSE06, DD-r²SCAN, HISS and r²SCAN", "barrier_on_the_curves_eV": {"r²SCAN": 0.03}, "Marcus's_barrier_eV": {"HSE06": 0.43, "DD-r²SCAN": 1.07, "HISS": 1.05, "r²SCAN": 0.04}, "emitted_light_eV": {"HSE06": 1.13, "DD-r²SCAN": 1.84, "HISS": 1.91, "r²SCAN": 0.3}, "its_width_at_0_K_eV": {"DD-r²SCAN": 0.48, "HISS": 0.5}, "doubts_on_the_cross_section": "With the coupling at Fe_In(+2) instead, HSE06 gives 1.1e-18 cm², though that coupling may be another orbital's. An attractive centre often captures much faster through its hydrogen-like states.", "direct_multiphonon_cross_section_at_300_K_cm²": {"HSE06": 1.3e-17, "DD-r²SCAN": 3.8e-23, "HISS": 2.5e-23, "r²SCAN": 2e-14}, "its_range_among_the_hybrids_in_decades": 5.7, "in_HSE06": {"coupling_eV_per_u½Å": 0.019, "coupling_taken_at": "Fe_In(+1)", "Sommerfeld_factor_at_300_K": 14.0, "coefficient_at_300_K_cm³_per_s": 3.2e-10, "cross_section_cm²": {"150 K": 3.7e-18, "450 K": 4.3e-17}, "its_activation_energy_near_300_K_eV": 0.07}}, "hole_capture": {"reaction": "Fe_In(+1) + h⁺ → Fe_In(+2)", "centre": "repulsive", "energy_released_eV": {"HSE06": 0.4, "DD-r²SCAN": 0.64, "HISS": 0.48, "r²SCAN": 0.38}, "barrier_on_the_curves_eV": {"HSE06": 0.06, "DD-r²SCAN": 0.01, "HISS": 0.05, "r²SCAN": 0.06}, "Marcus's_barrier_eV": {"HSE06": 0.08, "DD-r²SCAN": 0.02, "HISS": 0.07, "r²SCAN": 0.07}, "absorbed_light_that_frees_the_carrier_eV": {"HSE06": 1.48, "DD-r²SCAN": 1.68, "HISS": 1.63, "r²SCAN": 1.37}, "doubts_on_the_cross_section": "A point charge overstates the repulsion of so heavy or weakly screened a carrier.", "direct_multiphonon_cross_section_at_300_K_cm²": {"HSE06": 2.4e-21, "HISS": 2.8e-21, "r²SCAN": 2.6e-21}, "its_range_among_the_hybrids_in_decades": 0.1, "in_HSE06": {"coupling_eV_per_u½Å": 0.052, "coupling_taken_at": "Fe_In(+1)", "Sommerfeld_factor_at_300_K": 3.1e-06, "coefficient_at_300_K_cm³_per_s": 1.3e-14, "cross_section_cm²": {"150 K": 2.2e-23, "450 K": 2.3e-20}, "its_activation_energy_near_300_K_eV": 0.16}}, "agreement_between_methods": {"the_level_lies": {"in the gap's lower half": "HSE06, DD-r²SCAN, HISS and r²SCAN"}, "the_lower_barrier_on_the_curves_is": {"the hole's": "HSE06, DD-r²SCAN and HISS", "neither, within 0.05 eV or both too high": "r²SCAN"}, "the_electron's_capture_is": {"inverted": "HSE06, DD-r²SCAN, HISS and r²SCAN"}, "the_hole's_capture_is": {"not inverted": "HSE06, DD-r²SCAN, HISS and r²SCAN"}, "range_of_λ_among_the_hybrids_as_percent_of_its_mean": 10}, "atoms_in_HSE06": {"orbital_that_takes_the_carrier": "By Löwdin's projections at x = 0.5 and one k-point, which can make like atoms differ, it has 22% on O1 (mostly p), 22% on O4 (mostly p) and 19% on Fe1 (mostly d), and 2% on the half of the atoms that is furthest from the defect.", "bonds_and_near_distances_that_change_most_Å_from_+2_to_+1": ["O1–Fe1 1.906 → 2.152", "O4–Fe1 1.907 → 2.152", "In1–O1 2.336 → 2.189", "In2–O4 2.335 → 2.189", "In4–O1 2.253 → 2.136", "In3–O4 2.253 → 2.136"], "columns": "atom | place at x = 0, in Å from the defect's middle | move to x = 1, in Å | moments at x = 0 and 1, in μB | Bader charges likewise", "nearest_atoms": ["Fe1 | 0.00 0.00 0.00 | 0.00 0.00 0.00 | 3.11 3.66 | 2.05 2.01", "O1 | -1.24 -1.23 0.76 | -0.16 -0.12 0.17 | -0.03 0.10 | -1.16 -1.29", "O2 | -1.23 0.76 -1.24 | 0.02 0.01 -0.01 | -0.03 0.01 | -1.16 -1.21", "O3 | 1.23 -0.76 1.24 | -0.02 -0.01 0.01 | -0.03 0.01 | -1.16 -1.21", "O4 | 1.24 1.23 -0.76 | 0.16 0.12 -0.17 | -0.03 0.10 | -1.16 -1.29", "O5 | -0.76 1.24 1.23 | -0.01 0.01 0.00 | -0.03 0.01 | -1.16 -1.21", "O6 | 0.76 -1.24 -1.23 | 0.01 -0.01 0.00 | -0.03 0.01 | -1.16 -1.21", "In1 | -2.16 -0.02 2.53 | -0.01 -0.04 -0.01 | 0.01 0.01 | 1.97 1.97", "In2 | 2.16 0.02 -2.53 | 0.01 0.04 0.01 | 0.01 0.01 | 1.97 1.97", "In3 | 2.53 2.89 0.05 | 0.01 0.00 -0.04 | 0.00 0.01 | 1.97 1.97", "In4 | -2.53 -2.89 -0.05 | -0.01 0.00 0.04 | 0.00 0.01 | 1.97 1.97", "O7 | -1.35 -4.03 1.40 | 0.00 -0.10 0.01 | -0.01 0.00 | -1.30 -1.31"]}, "curves_in_HSE06": {"columns": "x | Q in u½Å | the cell's energy in eV above its own minimum, of Fe_In(+2) | of Fe_In(+1). Brackets mark a point that the curve leaves out, as one charge's electrons are changing their state there or before it, and a dash one that wasn't obtained.", "points": ["-1.44 | -3.43 | 2.676 | –", "-1.15 | -2.75 | 1.471 | –", "-0.83 | -1.99 | 0.657 | –", "-0.46 | -1.09 | 0.172 | (1.329)", "0.00 | 0.00 | 0.000 | (0.854)", "0.25 | 0.60 | 0.043 | 0.467", "0.50 | 1.19 | 0.162 | 0.202", "0.75 | 1.79 | 0.345 | 0.049", "1.00 | 2.38 | 0.573 | 0.000", "1.42 | 3.38 | (0.841) | 0.130", "1.91 | 4.54 | – | 0.586", "2.42 | 5.76 | – | 1.385", "2.97 | 7.08 | – | 2.580"]}, "host_crystal": {"primitive_cell_Å": ["5.0785 5.0785 5.0785", "5.0785 -5.0785 -5.0785", "-5.0785 5.0785 -5.0785"], "supercell_matrix": [[-1, 1, 0], [-1, -1, -2], [-1, -2, -1]], "nearest_image_Å": 14.4, "means_over_directions_in_r²SCAN": {"optical_permittivity": 4.31, "static_permittivity": 10.5, "mean_longitudinal_optical_phonon_meV": 70}, "masses_of_one_band_and_valley_in_HSE06": {"electron": {"density_of_states": 0.22, "harmonic_mean": 0.22}, "hole": {"density_of_states": 5.0, "harmonic_mean": 4.4}}}, "notes_on_the_results": {"notes_with_values_in_HSE06_unless_they_name_another_method": ["This Fe_In(+1) lies 0.02 eV above the lowest that was found at that charge, which lies on site 2 of In's 2 kinds (6 O at a mean 2.19 Å in the crystal). The level between the two charges' lowest states, which needs a change of site, is at 0.37 eV from the valence band's edge.", "At the other charge's structure Fe_In(+1) has a lower electronic state than the one whose values are given: by 0.18 eV in HSE06 (net spin 2 μB), 0.24 eV in HISS (net spin 2 μB) and 0.32 eV in r²SCAN (net spin 2 μB).", "In HSE06 the carrier changes its orbital on the defect between the minima. The curves keep to one orbital, so barriers beyond that change are less sure.", "With no defect, this host traps two holes in HSE06 as an O–O bond, and this level is little deeper than that, if at all. "]}, "run_times": ["HSE06 relaxation and search for lower electronic states in our DFT code, 2 runs (160 atoms): 25 to 42 s each on one H200.", "HSE06 relaxation and search for lower electronic states in our DFT code (160 atoms): 45 s on one H100.", "HSE06 in our DFT code: both charges' relaxations, the points of both curves, and the searches for lower electronic states (160 atoms): 317 s on one H200.", "HSE06 relaxation of the perfect supercell, and band edges in the primitive cell, in our DFT code (160 atoms): 18 s on one H200.", "HSE06 electron–phonon couplings with the band edges in our DFT code (160 atoms): 264 s on one H200.", "DD-r²SCAN in our DFT code: both charges' relaxations, the points of both curves, and the searches for lower electronic states (160 atoms): 363 s on one H200.", "DD-r²SCAN relaxation of the perfect supercell, and band edges in the primitive cell, in our DFT code (160 atoms): 17 s on one H100.", "HISS in our DFT code: both charges' relaxations, the points of both curves, and the searches for lower electronic states (160 atoms): 380 s on one H200.", "HISS relaxation of the perfect supercell, and band edges in the primitive cell, in our DFT code (160 atoms): 38 s on one H200.", "r²SCAN in our DFT code: both charges' relaxations, the points of both curves, and the searches for lower electronic states (160 atoms): 1,119 s on 32 vCPUs (AMD EPYC).", "r²SCAN relaxation of the perfect supercell, and band edges in the primitive cell, in our DFT code (160 atoms): 28 s on 32 vCPUs (AMD EPYC)."]}